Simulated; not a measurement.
{"formula": "V8GaC4", "space_group": "C2/m", "property": "plasma frequency and Fermi velocity", "method": {"name": "r²SCAN", "program": "The DFT code and BoltzTraP2 26.3.1", "known_error": "In our tests on 28 metals, its plasma frequencies missed the measured ones by 13% in the median and were mostly too high, most of all in the magnets Fe and FeSn, at 1.7 and 2.6 times the measured."}, "notes": ["BoltzTraP2 interpolated the bands from 1139 irreducible k-points. The sums over the Fermi surface are at 300 K, without spin–orbit coupling. The plasma frequency is Drude's, unscreened. All electrons are taken to have one mean free path λ, which isn't calculated. Correlations that make electrons heavier are left out."], "structure": {"cell": {"a": 13.731, "b": 2.862, "c": 9.438, "beta": 128.69}, "sites": [["V", "4i", 0.0398, 0, 0.7494], ["V", "4i", 0.2953, 0, 0.9233], ["V", "4i", 0.3312, 0, 0.6634], ["V", "4i", 0.381, 0, 0.4177], ["Ga", "2a", 0, 0, 0], ["C", "4i", 0.1453, 0, 0.461], ["C", "4i", 0.3331, 0, 0.1667]], "relaxed_in": "r²SCAN", "starting_structure": "a calculated one from the Alexandria database"}, "values": {"plasma_frequency_eV": 2.34, "rms_fermi_velocity_1e5_m_per_s": 1.84, "resistivity_times_mean_free_path_1e-16_ohm_m2": 18.0, "lowest_plasma_frequency_eV": 1.83, "highest_plasma_frequency_eV": 2.89, "resistivity_times_mean_free_path_along_best_axis_1e-16_ohm_m2": 11.9, "resistivity_times_mean_free_path_along_worst_axis_1e-16_ohm_m2": 28.5}, "ground_state": {"method": "r²SCAN", "program": "dft", "energy_above_hull_meV_per_atom": 41, "magnetic_order": "none"}, "notes_on_the_results": {"notes": ["The plasma frequency is 2.89 eV along b, 2.18 at 19° from a and 1.83 at 19° from the normal to the ab plane, with a root mean square of 2.34.", "The resistivity times λ is 11.9 × 10⁻¹⁶ Ω m² along b, 21.0 at 19° from a and 28.5 at 19° from the normal to the ab plane, with a harmonic mean of 18.0."]}, "run_times": {"this_property": ["r²SCAN single point with band energies, 5 runs (13 atoms, 324 k-points): from 10 s (bands at 148 k-points) to 73 s (bands at 1,139 k-points) on 16 vCPUs, summing to 2.0 min.", "BoltzTraP2, band interpolation and Boltzmann transport, 3 runs (13 atoms, 7 bands): from 3 s (148 irreducible k-points) to 6 s (1,139 irreducible k-points) on 4 vCPUs (Intel Xeon), summing to 12 s.", "Together these used 33 vCPU-minutes."]}}